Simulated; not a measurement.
{"formula": "NaVSe2", "space_group": "R-3m", "property": "phonon spectrum", "method": {"name": "harmonic phonons by finite displacements in r²SCAN", "program": "The DFT code for the forces and phonopy 4.13 for the dynamical matrices, with our own scripts for the force constants, their interpolation and the sums", "known_error": "In our tests on crystals that r²SCAN makes magnetic metals, the highest optical frequency at Γ, without any longitudinal shift, was typically 4% from the measured one and at worst 19% (12 crystals), but it gave a stable ferromagnet (hcp Co) a large imaginary mode in two programs. Those tests had phonopy's usual interpolation, and not this one, which hasn't been tested against measurement. It's least sure for the softest sound waves, which it can make too stiff or too soft, and so for the displacements, above all in layers, chains or molecules."}, "notes": ["The force constants are from frozen waves at 6 distinct wavevectors, on a superlattice that is at least 7 Å across.", "Its magnetic state has less symmetry than its space group, as has any distortion that comes with it, which can split modes, and where it makes two kinds of one named point, the softer is listed.", "The electrons are smeared by 0.15 eV, which weakens any anomaly that comes from the Fermi surface.", "On a superlattice under 10 Å across the displacements may be off by 5% or more, since it has few of the long waves on which they rest.", "The sums over the modes are given whether or not the crystal survives to each temperature, and leave out anharmonicity, thermal expansion, the electrons' part and the spins' part.", "The k-points can move a metal's low modes far: in our tests a denser mesh raised one by half in one metal, and made a large imaginary one real in another.", "An instability that the Fermi surface causes between the calculated wavevectors could be missed, as could a weak one to a uniform strain.", "The Debye temperature is that of a Debye spectrum with the same mean frequency, and can lie far from the usual one, which rests on the sound waves.", "Wavevectors q are in the reciprocal axes of the conventional cell.", "The remaining notes are on the crystal's structure and ground state.", "Without a U, r²SCAN can turn an insulating sulfide or selenide with moments into a metal, as r²SCAN did GaV₄S₈ in our tests, though most such metals had no gap in HSE06 either.", "r²SCAN can give a metal moments that are too large, or that the real one lacks, and can choose the wrong order."], "caution": "Some of these results are doubtful; see the notes after them.", "values": {"has_imaginary_modes": false, "highest_frequency_cm-1": 284, "optical_frequencies_at_gamma_cm-1": [129, 133, 134, 136, 166, 184, 187, 191, 278], "frequencies_at_zone_boundary_cm-1": {"q = (0, 0, 3/2)": [44, 45, 73, 103, 104, 148, 154, 157, 163, 190, 202, 284], "q = (0, 1/2, 1)": [70, 84, 105, 131, 144, 146, 161, 176, 187, 197, 206, 246], "q = (1/2, 0, 1/2)": [88, 108, 109, 117, 138, 142, 159, 184, 189, 197, 200, 237]}, "dispersion_cm-1": {"(ζ, 0, 0)": {"ζ = 0": [0, 0, 0, 129, 133, 134, 136, 166, 184, 187, 191, 278], "ζ = 3/8*": [84, 95, 107, 109, 137, 153, 158, 175, 189, 195, 208, 236], "ζ = 3/4*": [59, 69, 94, 132, 134, 148, 152, 164, 177, 196, 214, 245], "ζ = 9/8*": [50, 56, 73, 107, 120, 144, 154, 159, 177, 191, 203, 271], "ζ = 3/2": [70, 84, 105, 131, 144, 146, 161, 176, 187, 197, 206, 246]}, "(ζ, ζ, 0)": {"ζ = 0": [0, 0, 0, 129, 133, 134, 136, 166, 184, 187, 191, 278], "ζ = 1/6*": [69, 84, 108, 122, 126, 144, 153, 171, 173, 199, 217, 245], "ζ = 1/4*": [92, 105, 109, 130, 141, 150, 156, 167, 175, 208, 221, 225], "ζ = 1/3*": [104, 108, 115, 122, 142, 149, 164, 171, 179, 204, 219, 222], "ζ = 1/2": [70, 84, 105, 131, 144, 146, 161, 176, 187, 197, 206, 246]}, "(0, 0, ζ)": {"ζ = 0": [0, 0, 0, 129, 133, 134, 136, 166, 184, 187, 191, 278], "ζ = 3/8*": [15, 16, 25, 122, 125, 140, 143, 166, 177, 190, 193, 279], "ζ = 3/4*": [29, 30, 48, 114, 116, 147, 148, 165, 167, 190, 198, 281], "ζ = 9/8*": [40, 40, 66, 106, 108, 150, 151, 158, 163, 190, 201, 283], "ζ = 3/2": [44, 45, 73, 103, 104, 148, 154, 157, 163, 190, 202, 284]}}, "density_of_states": {"bin_width_cm-1": 20, "percent_of_modes": [0, 1, 2, 5, 9, 12, 13, 14, 14, 11, 10, 5, 3, 1, 0]}, "mean_frequency_cm-1": 152, "mean_frequency_by_element_cm-1": {"Na": 154, "V": 177, "Se": 139}, "debye_temperature_of_the_mean_frequency_K": 292, "widest_gap_cm-1": 0, "zero_point_energy_meV_per_atom": 28.3, "vibrational_free_energy_meV_per_atom": {"50 K": 28, "100 K": 24, "200 K": 4, "298 K": -27, "600 K": -165, "1000 K": -409}, "vibrational_entropy_J_per_K_mol_atoms": {"50 K": 3.2, "100 K": 11.7, "200 K": 25.6, "298 K": 34.9, "600 K": 51.8, "1000 K": 64.5}, "isochoric_heat_capacity_J_per_K_mol_atoms": {"50 K": 7.5, "100 K": 16.9, "200 K": 22.4, "298 K": 23.7, "600 K": 24.6, "1000 K": 24.8}, "isochoric_specific_heat_at_298_K_J_per_g_K": 0.41, "mean_on_site_force_constant_N_per_m": {"Na": 34, "V": 105, "Se": 100}, "rms_displacement_along_one_axis_at_298_K_Å": {"Na": 0.13, "V": 0.095, "Se": 0.09}, "rms_displacement_along_one_axis_at_0_K_Å": {"Na": 0.071, "V": 0.048, "Se": 0.042}, "rms_displacement_by_axis_at_298_K_Å": {"Na": {"c": 0.124, "perpendicular to c": 0.133}, "V": {"c": 0.1, "perpendicular to c": 0.093}, "Se": {"c": 0.092, "perpendicular to c": 0.089}}}, "structure": {"cell": {"a": 3.754, "c": 20.597}, "sites": [["Na", "3a", 0, 0, 0], ["V", "3b", 0, 0, 0.5], ["Se", "6c", 0, 0, 0.2361]], "relaxed_in": "r²SCAN", "starting_structure": "a calculated one from the Materials Project"}, "ground_state": {"method": "r²SCAN", "program": "dft", "energy_above_hull_meV_per_atom": 0, "magnetic_order": "ferromagnetic", "kind_of_order_is_decided_in_this_method": false}, "notes_on_the_results": {"notes": ["For the interpolation, each force constant is shared among its pair's periodic images, with weights that fall as the seventh power of their distance, and the shares are then adjusted to meet Born and Huang's conditions of rotational invariance and zero stress. That leaves the modes at the superlattice's own wavevectors as they were calculated.", "The zone's boundary is listed only where a wave doubles the cell. The softest mode there has 73% of its kinetic energy on Se and 27% on V, and moves the atoms mostly perpendicular to c.", "The spectrum has no gap wider than 6 cm⁻¹.", "It's calculated as a metal, without LO–TO splitting, so if the real crystal has a gap, the top of each band of modes may be too low.", "The forces are those of its calculated ferromagnetic order at 0 K.", "The dispersion's lines are in the reciprocal axes of the conventional cell, and run from Γ up to the wave that doubles the primitive cell. A point with * is interpolated, which is least sure for the lowest branches, and can make a real mode imaginary, or an imaginary one real. On a superlattice under 10 Å across, a low mode with * can be off by half or more, as one was in our test of HfVGe. The moments make some equivalent directions unlike. Each line is only one of those, and its indices don't say which.", "The remaining notes are on the crystal's structure and ground state.", "The magnetic order is undecided, since an order that lay near or below parallel spins in rougher runs has no final run on this structure.", "A distortion to a lower symmetry strains the crystal by up to 1.4%, which is averaged out in the structure that is given."]}, "run_times": {"this_property": ["r²SCAN single point, 43 runs (spin-polarised): from 58 s (4 atoms, 1,848 k-points) to 2.8 min (8 atoms, 924 k-points) on 16 vCPUs (AMD EPYC), summing to 87 min.", "phonopy, phonon spectrum and thermal properties from given force constants (4 atoms): 1 s on 4 vCPUs (AMD EPYC).", "phonopy, phonon spectrum and thermal properties from given force constants (4 atoms): 1 s on 1 vCPU (Intel Xeon).", "phonopy, phonon density of states from given force constants (4 atoms): 1 s on 1 vCPU (Intel Xeon).", "phonopy, phonon dispersion from given force constants (4 atoms): 1 s on 1 vCPU (Intel Xeon).", "Together these used 23 vCPU-hours."]}}